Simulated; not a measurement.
{"formula": "BiScO3", "space_group": "Pnma", "property": "Seebeck coefficient against doping and temperature", "of": {"carriers": "holes"}, "method": {"name": "Boltzmann equation at a constant relaxation time, on r²SCAN's bands with spin–orbit coupling", "program": "The DFT code and BoltzTraP2 26.3.1", "known_error": "In our only tests with gaps over 1 eV in r²SCAN, on three oxides and TiCoSb, whose gaps reach 2.2 eV, it fell short of all 14 measured coefficients, typically by a third. Our checks add no k-points between the lines that a note describes, so a value can occasionally be off by several times what they show, above all where many bands cross near an edge, as in a supercell."}, "notes": ["Each mass is that of one parabolic band with as many holes and the same conductivity or Seebeck coefficient.", "The values without an axis are for grains of all orientations side by side.", "While one sign of carrier conducts, the coefficient depends on how the relaxation time changes with energy, and not on its length. The second set of values has scattering in proportion to the density of states, which in doped crystals missed measurements by more, nearly always falling short, and sometimes had the wrong sign.", "Doping only moves the Fermi level in the static crystal's bands, which is crude at 10²¹ per cm³. Phonon drag and polarons are left out, and whether the crystal can be so doped or so heated isn't calculated.", "The remaining notes are on the crystal's structure and ground state.", "A crystal with this formula and space group has been made, but this one began from another, predicted structure, and needn't have the same arrangement of atoms.", "A real form can lie above another if it is made at high pressure or temperature. DFT can also misrank two forms, as r²SCAN puts rutile above anatase, and hcp Co above bcc.", "With spin–orbit coupling a gap in r²SCAN is usually too narrow, so it needn't be nearer the real one than the gap without."], "caution": "Some of these results are doubtful; see the notes after them.", "values": {"net_doping_per_cm3": [1e+18, 1e+19, 1e+20, 1e+21], "seebeck_coefficient_microvolt_per_K": {"300 K": [705, 506, 310, 126], "600 K": [776, 578, 380, 185], "900 K": [811, 612, 414, 217]}, "seebeck_coefficient_with_scattering_by_density_of_states_microvolt_per_K": {"300 K": [668, 470, 274, 92], "600 K": [740, 542, 344, 152], "900 K": [782, 584, 386, 191]}, "seebeck_coefficient_by_axis_microvolt_per_K": {"a": {"300 K": [691, 493, 296, 113], "600 K": [760, 561, 363, 169], "900 K": [800, 601, 403, 207]}, "b": {"300 K": [704, 506, 309, 124], "600 K": [775, 576, 378, 184], "900 K": [808, 610, 412, 214]}, "c": {"300 K": [724, 526, 330, 147], "600 K": [797, 599, 401, 204], "900 K": [829, 630, 432, 233]}}, "conductivity_over_relaxation_time_1e18_per_ohm_m_s": {"300 K": [0.015, 0.15, 1.5, 14], "600 K": [0.012, 0.12, 1.2, 12], "900 K": [0.01, 0.1, 1.0, 9.5]}, "conductivity_over_relaxation_time_by_axis_1e18_per_ohm_m_s": {"a": {"300 K": [0.0094, 0.094, 0.92, 7.9], "600 K": [0.0069, 0.069, 0.68, 6.0], "900 K": [0.0053, 0.053, 0.52, 4.8]}, "b": {"300 K": [0.029, 0.29, 2.8, 26], "600 K": [0.023, 0.23, 2.3, 22], "900 K": [0.019, 0.19, 1.9, 18]}, "c": {"300 K": [0.0071, 0.071, 0.71, 7.4], "600 K": [0.007, 0.07, 0.7, 6.9], "900 K": [0.0063, 0.063, 0.63, 6.1]}}, "fermi_level_below_the_valence_band_top_eV": {"300 K": [-0.15, -0.09, -0.03, 0.05], "600 K": [-0.36, -0.24, -0.12, 0.02], "900 K": [-0.58, -0.4, -0.22, -0.03]}, "conductivity_mass_in_electron_masses": {"300 K": [1.9, 1.9, 1.9, 2.0], "600 K": [2.3, 2.3, 2.3, 2.4], "900 K": [2.8, 2.8, 2.8, 3.0]}, "seebeck_mass_in_electron_masses": {"300 K": [5.1, 5.1, 5.1, 4.8], "600 K": [4.5, 4.5, 4.4, 4.2], "900 K": [3.9, 3.9, 3.9, 3.7]}, "highest_power_factor_over_relaxation_time_1e10_W_per_m_K2_s": {"300 K": 23, "600 K": 40, "900 K": 45}, "doping_at_that_power_factor_per_cm3": {"300 K": 6e+20, "600 K": 1e+21, "900 K": 1e+21}, "seebeck_coefficient_at_that_power_factor_microvolt_per_K": {"300 K": 160, "600 K": 185, "900 K": 217}, "gap_of_these_bands_eV": 2.9}, "structure": {"cell": {"a": 5.866, "b": 8.035, "c": 5.549}, "sites": [["Bi", "4c", 0.0402, 0.25, 0.4898], ["Sc", "4a", 0, 0, 0], ["O", "4c", 0.4644, 0.25, 0.6166], ["O", "8d", 0.1907, 0.555, 0.6822]], "relaxed_in": "r²SCAN", "starting_structure": "a calculated one from the Alexandria database"}, "ground_state": {"method": "r²SCAN", "program": "dft", "energy_above_hull_meV_per_atom": 36, "magnetic_order": "none"}, "notes_on_the_results": {"notes": ["The bands have a gap of 2.90 eV, against a gap of 3.38 eV without spin–orbit coupling.", "Within 0.3 eV of their top, the valence bands have maxima at a point near k = (0.33, 0, 0.14) (4 valleys), at the zone-boundary point k = (0.5, 0, 0) (one valley, 0.03 eV lower) and at a point near k = (0, 0.31, 0) (2 valleys, 0.30 eV lower). Here k is in the reciprocal axes of the conventional cell. Valleys with a barrier of under 15 meV between them count as one. Where two bands cross, the interpolation can make the crossing look like a valley.", "The sums count the calculated bands' states within 1.2 eV of the band edges, with BoltzTraP2's limit on the Fermi function's argument (fd._FD_XMAX) set to 60. For the second set, our script finds the mean squared velocity at each energy in bins of 0.005 meV, on up to eight randomly shifted k-meshes.", "BoltzTraP2 interpolated the bands from 798 k-points that symmetry leaves distinct, and misses further points near the edges by about 1 meV. The crystal's lattice planes lie up to 8.0 Å apart, so each k-point near a band edge was put on a line of 12 across the zone, at right angles to those planes. As a check, the sums were repeated with lines of half as many, and with a Fourier series that is smoother from one line to the next, each time with other random shifts. That changes the given tables of Seebeck coefficients and conductivities by 4% or less, with a coefficient's size taken as at least 86 μV/K and at most 500.", "The highest power factor is sought among the dopings of 10¹⁷ to 10²¹ per cm³ that give the coefficient the carriers' own sign, and leave the Fermi level within 0.5 eV of the gap. At 600 and 900 K it is still rising at one of those limits.", "The remaining notes are on the crystal's structure and ground state.", "Another structure of this formula, one from the Materials Project in space group C2/c, lies 11 meV per atom below the crystal.", "Without spin–orbit coupling, a wide gap in r²SCAN of an oxide of Bi is typically within about 10% of the measured edge of absorption."]}, "run_times": {"this_property": ["r²SCAN+SOC single point with band energies, 3 runs (20 atoms, 36 k-points): from 21 s (bands at 36 k-points) to 88 s (bands at 181 k-points) on 16 vCPUs (Intel Xeon), summing to 2.5 min.", "r²SCAN+SOC single point with band energies, 3 runs (20 atoms, 36 k-points, bands at 179 k-points): 2.1 to 7.0 min each on 16 vCPUs (Intel Xeon), summing to 12 min.", "BoltzTraP2, band interpolation and Boltzmann transport, 3 runs (20 atoms, 11 bands): from 13 s to 16 s (both of those: 798 irreducible k-points) on 4 vCPUs (Intel Xeon), summing to 43 s.", "BoltzTraP2, band interpolation and search for valleys (20 atoms, 11 bands, 267 irreducible k-points): 3 s on 4 vCPUs (AMD EPYC).", "Together these used 3.9 vCPU-hours."]}}